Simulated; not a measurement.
{"formula": "Sr3LaMn2W2O12", "space_group": "P1", "property": "phonon spectrum", "method": {"name": "harmonic phonons by finite displacements in r²SCAN+U", "program": "The DFT code for the forces and phonopy 4.13 for the interpolation, with our own scripts for the force constants and sums", "known_error": "In our tests of r²SCAN on magnetic insulators, mostly with a U, the highest optical frequency at Γ, without any longitudinal shift, was typically 1% from the measured one and at worst 35% (17 crystals), and the entropy, which lacks the spins' part, up to 22% too low (4)."}, "notes": ["The force constants are from frozen waves at 8 distinct wavevectors, on a superlattice that is at least 11 Å across.", "The LO–TO splitting is from Born charges and ε∞ found by perturbation theory with PBEsol+U, on the crystal as relaxed in PBEsol+U, with a U of 3.9 eV on Mn and 6.2 eV on W, so the longitudinal modes and the highest frequency are less sure than the rest.", "The sums over the modes are given whether or not the crystal survives to each temperature, and leave out anharmonicity, thermal expansion and the spins' part.", "An instability between the calculated wavevectors could be missed, as could a weak one to a uniform strain.", "The Debye temperature is that of a Debye spectrum with the same mean frequency, and can lie far from the usual one, which rests on the sound waves.", "The dispersion's lines are in the reciprocal axes of the conventional cell, and run from Γ up to the wave that doubles the primitive cell. A point with * is interpolated, which is least sure for the lowest branches, and can make a real mode imaginary. At ζ = 0 the longitudinal modes have their shift for that direction.", "Wavevectors q are in the reciprocal axes of the conventional cell.", "The values leave out spin–orbit coupling.", "The remaining notes are on the crystal's structure and ground state.", "The gap in r²SCAN+U may be too narrow, but a U on Mo or W can also open a gap in a crystal that is really a metal.", "The magnetic orders were compared without spin–orbit coupling, which is strong on W, and can change which is lowest.", "r²SCAN+U can choose the wrong magnetic order, or give one to a crystal that really has none."], "caution": "The crystal's structure or ground state is in some doubt; see the notes after the results.", "structure": {"cell": {"a": 5.673, "b": 5.705, "c": 8.063, "alpha": 90.16, "beta": 89.86, "gamma": 90.68}, "sites": [["Sr", "1a", 0, 0, 0], ["Sr", "1a", 0.0194, 0.0764, 0.4974], ["Sr", "1a", 0.5084, 0.5668, 0.4946], ["La", "1a", 0.5083, 0.5009, 0.006], ["Mn", "1a", 0.0082, 0.5382, 0.7461], ["Mn", "1a", 0.5085, 0.0341, 0.2504], ["W", "1a", 0.0109, 0.5376, 0.2497], ["W", "1a", 0.5071, 0.0374, 0.7474], ["O", "1a", 0.0924, 0.5533, 0.0033], ["O", "1a", 0.2006, 0.8121, 0.2829], ["O", "1a", 0.2348, 0.8446, 0.7152], ["O", "1a", 0.2915, 0.3341, 0.2784], ["O", "1a", 0.3196, 0.3123, 0.7162], ["O", "1a", 0.4392, 0.0584, 0.9839], ["O", "1a", 0.5809, 0.0219, 0.5167], ["O", "1a", 0.6951, 0.7625, 0.7918], ["O", "1a", 0.7208, 0.7372, 0.2055], ["O", "1a", 0.7765, 0.2385, 0.7888], ["O", "1a", 0.8055, 0.2738, 0.204], ["O", "1a", 0.9426, 0.5202, 0.4909]], "relaxed_in": "r²SCAN+U (U = 1.7 eV on Mn and 3 eV on W)", "starting_structure": "a calculated one from the Materials Project"}, "values": {"has_imaginary_modes": false, "highest_frequency_cm-1": 797, "optical_frequencies_at_gamma_cm-1": [79, 88, 96, 100, 108, 112, 116, 125, 130, 131, 137, 141, 145, 148, 153, 159, 169, 176, 178, 188, 198, 210, 216, 220, 231, 236, 246, 251, 259, 263, 272, 283, 286, 302, 307, 320, 327, 359, 369, 377, 413, 416, 436, 440, 459, 519, 531, 552, 557, 561, 577, 579, 591, 598, 686, 758, 797], "frequencies_at_zone_boundary_cm-1": {"q = (1/2, 1/2, 0)": [55, 64, 78, 82, 85, 86, 96, 102, 106, 110, 120, 124, 126, 130, 133, 136, 138, 142, 173, 179, 190, 193, 197, 205, 206, 218, 220, 233, 244, 256, 256, 264, 275, 285, 298, 310, 315, 347, 350, 364, 368, 371, 385, 405, 427, 437, 457, 472, 523, 528, 554, 566, 569, 579, 594, 605, 670, 697, 755, 790], "q = (0, 0, 1/2)": [57, 59, 63, 67, 96, 99, 103, 108, 109, 113, 119, 122, 132, 136, 145, 147, 160, 162, 169, 171, 178, 180, 190, 192, 197, 214, 225, 232, 240, 242, 250, 258, 270, 273, 290, 292, 304, 307, 335, 348, 364, 382, 412, 415, 429, 434, 443, 456, 520, 535, 553, 556, 576, 580, 589, 593, 667, 709, 763, 796], "q = (1/2, 0, 1/2)": [60, 75, 78, 79, 86, 90, 92, 100, 102, 103, 111, 124, 132, 145, 150, 151, 159, 163, 168, 171, 174, 186, 194, 200, 212, 220, 226, 230, 233, 239, 253, 260, 265, 276, 288, 306, 312, 326, 337, 338, 346, 393, 394, 420, 429, 438, 466, 468, 485, 506, 537, 538, 580, 592, 599, 616, 709, 709, 758, 797], "q = (0, 1/2, 1/2)": [64, 65, 74, 75, 78, 81, 92, 100, 101, 104, 117, 121, 143, 148, 156, 161, 163, 165, 170, 173, 188, 192, 199, 205, 214, 223, 231, 233, 237, 241, 247, 258, 268, 276, 293, 307, 319, 325, 344, 352, 359, 365, 394, 415, 421, 433, 446, 470, 498, 507, 536, 540, 571, 592, 600, 615, 709, 716, 760, 794], "q = (1/2, 0, 0)": [65, 73, 74, 79, 86, 91, 95, 101, 106, 109, 125, 126, 132, 136, 143, 147, 154, 155, 160, 167, 179, 192, 194, 194, 211, 215, 218, 227, 240, 244, 255, 264, 271, 278, 290, 296, 315, 327, 330, 342, 360, 389, 397, 414, 436, 443, 456, 464, 492, 531, 537, 561, 573, 583, 597, 603, 694, 712, 755, 796], "q = (1/2, 1/2, 1/2)": [69, 73, 79, 81, 83, 86, 90, 93, 96, 105, 112, 120, 131, 133, 135, 142, 156, 167, 176, 177, 183, 187, 196, 209, 213, 215, 221, 224, 240, 244, 272, 277, 283, 290, 295, 307, 312, 338, 347, 364, 369, 374, 387, 407, 429, 435, 451, 469, 514, 522, 543, 564, 582, 587, 595, 608, 681, 697, 757, 791], "q = (0, 1/2, 0)": [70, 72, 76, 80, 85, 90, 92, 97, 100, 105, 119, 124, 131, 135, 152, 153, 155, 159, 173, 180, 187, 190, 197, 200, 215, 220, 231, 236, 238, 245, 249, 261, 282, 289, 298, 300, 312, 326, 342, 347, 364, 381, 391, 401, 426, 436, 446, 465, 512, 529, 538, 558, 567, 576, 590, 611, 702, 713, 758, 793]}, "dispersion_cm-1": {"(ζ, 0, 0)": {"ζ = 0": [0, 0, 0, 79, 89, 96, 100, 108, 112, 117, 125, 130, 131, 137, 142, 147, 149, 157, 160, 169, 177, 180, 191, 204, 216, 220, 224, 235, 238, 247, 251, 262, 263, 272, 285, 291, 303, 308, 324, 359, 368, 377, 412, 416, 435, 440, 445, 459, 521, 532, 552, 560, 563, 577, 588, 597, 678, 700, 758, 797], "ζ = 1/4*": [41, 45, 76, 82, 87, 93, 96, 102, 110, 117, 123, 125, 129, 137, 139, 143, 150, 158, 161, 167, 174, 187, 195, 206, 214, 220, 224, 230, 234, 248, 254, 262, 269, 274, 286, 294, 307, 315, 329, 354, 363, 377, 408, 415, 434, 443, 452, 462, 503, 531, 544, 559, 573, 578, 594, 600, 686, 706, 757, 797], "ζ = 1/2": [65, 73, 74, 79, 86, 91, 95, 101, 106, 109, 125, 126, 132, 136, 143, 147, 154, 155, 160, 167, 179, 192, 194, 194, 211, 215, 218, 227, 240, 244, 255, 264, 271, 278, 290, 296, 315, 327, 330, 342, 360, 389, 397, 414, 436, 443, 456, 464, 492, 531, 537, 561, 573, 583, 597, 603, 694, 712, 755, 796]}, "(0, ζ, 0)": {"ζ = 0": [0, 0, 0, 80, 89, 96, 100, 108, 112, 117, 126, 131, 134, 139, 142, 146, 150, 158, 159, 169, 178, 186, 188, 204, 213, 220, 226, 235, 239, 247, 252, 259, 264, 273, 283, 302, 304, 320, 327, 359, 363, 375, 404, 413, 422, 439, 442, 459, 524, 531, 553, 561, 567, 578, 588, 597, 686, 698, 758, 797], "ζ = 1/4*": [41, 47, 65, 81, 83, 95, 100, 103, 108, 113, 123, 126, 127, 136, 143, 146, 156, 164, 168, 171, 179, 189, 194, 202, 212, 221, 229, 237, 241, 245, 253, 262, 273, 281, 285, 298, 310, 324, 335, 356, 362, 372, 401, 407, 422, 438, 446, 461, 516, 530, 547, 561, 568, 572, 589, 607, 694, 705, 758, 796], "ζ = 1/2": [70, 72, 76, 80, 85, 90, 92, 97, 100, 105, 119, 124, 131, 135, 152, 153, 155, 159, 173, 180, 187, 190, 197, 200, 215, 220, 231, 236, 238, 245, 249, 261, 282, 289, 298, 300, 312, 326, 342, 347, 364, 381, 391, 401, 426, 436, 446, 465, 512, 529, 538, 558, 567, 576, 590, 611, 702, 713, 758, 793]}, "(0, 0, ζ)": {"ζ = 0": [0, 0, 0, 79, 88, 96, 101, 108, 112, 120, 125, 130, 134, 139, 143, 147, 150, 156, 160, 169, 177, 178, 194, 200, 210, 220, 228, 235, 244, 248, 251, 259, 263, 272, 284, 288, 302, 319, 321, 359, 367, 376, 410, 416, 426, 436, 441, 459, 519, 537, 552, 557, 577, 578, 588, 593, 665, 706, 758, 797], "ζ = 1/4*": [32, 34, 58, 77, 83, 96, 100, 104, 109, 122, 128, 130, 133, 138, 143, 148, 154, 158, 163, 170, 176, 179, 192, 197, 206, 215, 228, 236, 239, 246, 251, 258, 266, 273, 286, 290, 301, 313, 329, 352, 368, 378, 411, 415, 428, 435, 441, 458, 520, 536, 553, 557, 577, 579, 589, 593, 666, 707, 760, 797], "ζ = 1/2": [57, 59, 63, 67, 96, 99, 103, 108, 109, 113, 119, 122, 132, 136, 145, 147, 160, 162, 169, 171, 178, 180, 190, 192, 197, 214, 225, 232, 240, 242, 250, 258, 270, 273, 290, 292, 304, 307, 335, 348, 364, 382, 412, 415, 429, 434, 443, 456, 520, 535, 553, 556, 576, 580, 589, 593, 667, 709, 763, 796]}}, "density_of_states": {"bin_width_cm-1": 40, "percent_of_modes": [0, 6, 12, 11, 10, 9, 8, 6, 5, 4, 5, 4, 2, 4, 6, 2, 0, 3, 1, 2]}, "mean_frequency_cm-1": 303, "mean_frequency_by_element_cm-1": {"Sr": 132, "La": 122, "Mn": 199, "W": 187, "O": 398}, "debye_temperature_of_the_mean_frequency_K": 582, "widest_gap_cm-1": 44, "branch_groups": [{"branches": 48, "range_cm-1": [0, 472], "kinetic_energy_percent": {"O": 51, "Sr": 19, "Mn": 12, "W": 12}}, {"branches": 8, "range_cm-1": [485, 616], "kinetic_energy_percent": {"O": 97}}, {"branches": 2, "range_cm-1": [660, 718], "kinetic_energy_percent": {"O": 95}}, {"branches": 1, "range_cm-1": [755, 763], "kinetic_energy_percent": {"O": 99}}, {"branches": 1, "range_cm-1": [790, 797], "kinetic_energy_percent": {"O": 100}}], "zero_point_energy_meV_per_atom": 56.4, "vibrational_free_energy_meV_per_atom": {"50 K": 56, "100 K": 54, "200 K": 42, "298 K": 22, "600 K": -79, "1000 K": -268}, "vibrational_entropy_J_per_K_mol_atoms": {"50 K": 1.9, "100 K": 6.7, "200 K": 16.1, "298 K": 23.6, "600 K": 39.1, "1000 K": 51.4}, "isochoric_heat_capacity_J_per_K_mol_atoms": {"50 K": 4.2, "100 K": 10.1, "200 K": 17.0, "298 K": 20.3, "600 K": 23.5, "1000 K": 24.4}, "isochoric_specific_heat_at_298_K_J_per_g_K": 0.379, "mean_on_site_force_constant_N_per_m": {"Sr": 110, "La": 166, "Mn": 142, "W": 569, "O": 181}, "rms_displacement_along_one_axis_at_298_K_Å": {"Sr": 0.089, "La": 0.081, "Mn": 0.075, "W": 0.06, "O": 0.093}, "rms_displacement_along_one_axis_at_0_K_Å": {"Sr": 0.042, "La": 0.035, "Mn": 0.042, "W": 0.027, "O": 0.06}, "rms_displacement_by_axis_at_298_K_Å": {"Sr": {"a": 0.089, "b": 0.092, "c": 0.087}, "La": {"a": 0.082, "b": 0.084, "c": 0.077}, "Mn": {"a": 0.077, "b": 0.075, "c": 0.074}, "W": {"a": 0.06, "b": 0.061, "c": 0.06}, "O": {"a": 0.091, "b": 0.094, "c": 0.093}}}, "ground_state": {"method": "r²SCAN+U", "program": "dft", "energy_above_hull_meV_per_atom": 12, "magnetic_order": "antiferromagnetic"}, "notes_on_the_results": {"notes": ["The optical frequencies at Γ are without the shift of the longitudinal modes, which takes none above the highest.", "The zone's boundary is listed only where a wave doubles the cell. The softest mode there has 34% of its kinetic energy on La, 32% on Sr, 20% on W and 12% on O.", "The forces are those of its calculated antiferromagnetic order at 0 K.", "The remaining notes are on the crystal's structure and ground state.", "The lowest calculated mixture of competing phases rests on the fitted energy of W, with which that metal's compounds are usually off by 0.1 eV for each of its atoms, and seldom by over 0.3. Alloys and other metal-rich compounds of W are left out in r²SCAN+U, and one of them might lower the mixture."]}, "run_times": {"this_property": ["r²SCAN+U single point, 541 runs (spin-polarised): from 63 s (40 atoms, 48 k-points) to 12 min (80 atoms, 24 k-points) on 16 vCPUs, summing to 39 h.", "PBEsol+U single point, 3 runs (40 atoms, spin-polarised): from 22 s (16 k-points) to 67 s (90 k-points) on 16 vCPUs (AMD EPYC), summing to 1.9 min.", "PBEsol+U search for the lowest filling of the orbitals (40 atoms, 8 k-points, spin-polarised, light settings): 1.9 min on 16 vCPUs (AMD EPYC).", "PBEsol+U relaxation (40 atoms, 16 k-points, spin-polarised, 8 steps): 42 s on 16 vCPUs (AMD EPYC).", "PBEsol+U single point with band energies, 2 runs (40 atoms, 90 k-points, spin-polarised): 3.0 min (bands at 79 k-points) and 3.8 min (bands at 36 k-points) on 16 vCPUs.", "PBEsol+U DFPT permittivity and Born charges with their ground state (40 atoms, 36 k-points, further k-points of its own for the field's response, spin-polarised): 7.0 min on 16 vCPUs (AMD EPYC).", "phonopy, phonon spectrum and thermal properties from given force constants (20 atoms): 8 s on 4 vCPUs (AMD EPYC).", "phonopy, phonon density of states from given force constants (20 atoms): 4 s on 4 vCPUs (AMD EPYC).", "phonopy, phonon dispersion from given force constants (20 atoms): 2 s on 4 vCPUs (AMD EPYC).", "Together these used 633 vCPU-hours."]}}